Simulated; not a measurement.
{"series": "Wet etching by HCl, with 3 further water molecules: GaCl₂(H₂O) bound to an element of group V", "what_changes": "the group that leaves", "about": "These values are gathered from the members' own records, and the series may have further members that aren't given here. A pair of members is compared in the methods that have both. The methods disagree on it if two put it in opposite orders, each by more than any stated margin, and it's otherwise too close to tell if one is within that margin. Signs are counted likewise. A percentage is null where the mean size is within the margin. Agreement between methods doesn't show that they're right.", "quantities": [{"quantity": "the free-energy barrier at 25 °C, in kJ/mol, as the largest rise from the separate reactants, their complex or an intermediate", "methods_and_checks": ["Each cluster is a free molecule, whose name gives the bond that breaks after a dash, or as atoms 1 and 2 of its SMILES, and one step's rate isn't a film's etch rate. The functionals' values are def2-TZVPD single points by PySCF 2.15.1, in SMD water unless another continuum is named, on B3LYP-D4's structures, which a learned potential proposed, and with B3LYP-D4's vibrations. Any CCSD(T) is Psi4 1.11's DLPNO, with MP2's correction to the basis limit and ωB97M-V's solvation. The separate reactants are the cluster alone, and the etchant with its waters, each at 1 mol/L but for water, which is pure. Every method's barrier is along the path whose top is the lowest found by ωB97M-V, though it may start from a minimum beside that path, and every method's highest free energy is on that same path, which needn't be the lowest by the other methods. These calculations missed their check against measurements. ωB97M-V's barriers are 13 kJ/mol (17%) off on average for molecules in water, and order 49 of 53 clearly different pairs rightly, but its differences are about as far off as the measured ones are large. Against films' etch rates it's 27 kJ/mol (30%) off for Si, Ge and their compounds, and 44 (54%) too low for metals' oxides. It orders only 24 of 35 clear pairs of films rightly, and wrongly makes nitride faster than silica in dilute HF, and Ge slower than Si in H₂O₂.", "A metal starts with at most four neighbours here, fewer than it has in many solids, and so may react far more easily than its film. Its levels include its uptake of water, which is taken to be fast, so they aren't like for like with a nonmetal's. It can take up only the case's own few waters, which it shares with any second metal, so it may still have too few.", "The etchant's parts start together, and the cost of bringing them together from a dilute bath is left out."], "members": [{"member": "GaCl₂(H₂O)–NH₂", "note": "Binding first. Its zero leaves out the coming together of Cl⁻ and H₃O⁺ from a dilute bath, whose free energy is +22 kJ/mol by ωB97M-V at 1 mol/L, from three waters round each. The cluster's form has NH₃(Ga) and OH(Ga) in place of the named form's NH₂(Ga) and OH₂(Ga), since none was found that is clearly lower by ωB97M-V.", "ωB97M-V": 41.8, "PBE0-D3(BJ)": 45.2, "r²SCAN-D4": 39.6, "LC-ωPBE-D3(BJ)": 47.2, "ωB97M-V in C-PCM": 41.4}, {"member": "GaCl₂(H₂O)–PH₂", "note": "Binding first. Its zero leaves out the coming together of Cl⁻ and H₃O⁺ from a dilute bath, whose free energy is +22 kJ/mol by ωB97M-V at 1 mol/L, from three waters round each. Its record lists a doubt.", "ωB97M-V": 39.0, "PBE0-D3(BJ)": 22.8, "r²SCAN-D4": 23.3, "LC-ωPBE-D3(BJ)": 22.9, "ωB97M-V in C-PCM": 35.0}, {"member": "GaCl₂(H₂O)–AsH₂", "note": "Binding first. Its zero leaves out the coming together of Cl⁻ and H₃O⁺ from a dilute bath, whose free energy is +22 kJ/mol by ωB97M-V at 1 mol/L, from three waters round each. Its record lists a doubt.", "ωB97M-V": 49.2, "ωB97M-V in C-PCM": 53.3}, {"member": "GaCl₂(H₂O)–SbH₂", "note": "Binding first. Its zero leaves out the coming together of Cl⁻ and H₃O⁺ from a dilute bath, whose free energy is +22 kJ/mol by ωB97M-V at 1 mol/L, from three waters round each. Its record lists a doubt.", "ωB97M-V": 70.4, "PBE0-D3(BJ)": 67.0, "r²SCAN-D4": 67.9, "LC-ωPBE-D3(BJ)": 54.8, "ωB97M-V in C-PCM": 82.3}]}, {"quantity": "the path's highest free energy above the separate reactants at 25 °C, in kJ/mol", "methods_and_checks": ["Each cluster is a free molecule, whose name gives the bond that breaks after a dash, or as atoms 1 and 2 of its SMILES, and one step's rate isn't a film's etch rate. The functionals' values are def2-TZVPD single points by PySCF 2.15.1, in SMD water unless another continuum is named, on B3LYP-D4's structures, which a learned potential proposed, and with B3LYP-D4's vibrations. Any CCSD(T) is Psi4 1.11's DLPNO, with MP2's correction to the basis limit and ωB97M-V's solvation. The separate reactants are the cluster alone, and the etchant with its waters, each at 1 mol/L but for water, which is pure. Every method's barrier is along the path whose top is the lowest found by ωB97M-V, though it may start from a minimum beside that path, and every method's highest free energy is on that same path, which needn't be the lowest by the other methods. These calculations missed their check against measurements. ωB97M-V's barriers are 13 kJ/mol (17%) off on average for molecules in water, and order 49 of 53 clearly different pairs rightly, but its differences are about as far off as the measured ones are large. Against films' etch rates it's 27 kJ/mol (30%) off for Si, Ge and their compounds, and 44 (54%) too low for metals' oxides. It orders only 24 of 35 clear pairs of films rightly, and wrongly makes nitride faster than silica in dilute HF, and Ge slower than Si in H₂O₂.", "A metal starts with at most four neighbours here, fewer than it has in many solids, and so may react far more easily than its film. Its levels include its uptake of water, which is taken to be fast, so they aren't like for like with a nonmetal's. It can take up only the case's own few waters, which it shares with any second metal, so it may still have too few.", "The etchant's parts start together, and the cost of bringing them together from a dilute bath is left out."], "members": [{"member": "GaCl₂(H₂O)–NH₂", "ωB97M-V": 27.7, "PBE0-D3(BJ)": 31.3, "r²SCAN-D4": 33.7, "LC-ωPBE-D3(BJ)": 34.2, "ωB97M-V in C-PCM": 20.6}, {"member": "GaCl₂(H₂O)–PH₂", "ωB97M-V": 39.0, "PBE0-D3(BJ)": 22.8, "r²SCAN-D4": 22.1, "LC-ωPBE-D3(BJ)": 22.9, "ωB97M-V in C-PCM": 35.0}, {"member": "GaCl₂(H₂O)–AsH₂", "ωB97M-V": 42.4, "ωB97M-V in C-PCM": 47.4}, {"member": "GaCl₂(H₂O)–SbH₂", "ωB97M-V": 58.3, "PBE0-D3(BJ)": 48.7, "r²SCAN-D4": 54.5, "LC-ωPBE-D3(BJ)": 40.1, "ωB97M-V in C-PCM": 66.3}]}, {"quantity": "the free energy of the whole reaction with the neutral reagent, between separate molecules with no explicit water at 25 °C, in kJ/mol", "methods_and_checks": ["Each cluster is a free molecule, whose name gives the bond that breaks after a dash, or as atoms 1 and 2 of its SMILES, and one step's rate isn't a film's etch rate. The functionals' values are def2-TZVPD single points by PySCF 2.15.1, in SMD water unless another continuum is named, on B3LYP-D4's structures, which a learned potential proposed, and with B3LYP-D4's vibrations. Any CCSD(T) is Psi4 1.11's DLPNO, with MP2's correction to the basis limit and ωB97M-V's solvation. The separate reactants are the cluster alone, and the etchant with its waters, each at 1 mol/L but for water, which is pure.", "Against eight measured equilibria, ωB97M-V's net reactions are 28 kJ/mol (109%) too favourable for the four in which HF replaces a borate's OH, and 6 (47%) off on average for the rest."], "members": [{"member": "GaCl₂(H₂O)–NH₂", "note": "The form of [NH2][Ga](<-[OH2])([Cl])[Cl] that is used has NH₃(Ga) and OH(Ga) in place of the named form's NH₂(Ga) and OH₂(Ga), since none was found that is clearly lower by ωB97M-V.", "ωB97M-V": -9.0, "PBE0-D3(BJ)": -8.3, "r²SCAN-D4": -6.1, "LC-ωPBE-D3(BJ)": -1.8, "CCSD(T)": -5.7, "ωB97M-V in C-PCM": -2.3}, {"member": "GaCl₂(H₂O)–PH₂", "ωB97M-V": -69.5, "PBE0-D3(BJ)": -62.5, "r²SCAN-D4": -67.6, "LC-ωPBE-D3(BJ)": -67.6, "CCSD(T)": -66.5, "ωB97M-V in C-PCM": -66.0}, {"member": "GaCl₂(H₂O)–AsH₂", "ωB97M-V": -54.8, "PBE0-D3(BJ)": -48.7, "r²SCAN-D4": -55.1, "LC-ωPBE-D3(BJ)": -55.5, "CCSD(T)": -51.9, "ωB97M-V in C-PCM": -52.5}, {"member": "GaCl₂(H₂O)–SbH₂", "ωB97M-V": -48.9, "PBE0-D3(BJ)": -41.2, "r²SCAN-D4": -49.1, "LC-ωPBE-D3(BJ)": -50.4, "CCSD(T)": -45.5, "ωB97M-V in C-PCM": -46.1}], "agreement": {"margin": 4.0, "all methods": {"on_each_member's_sign": {"agree": 3, "disagree": 0, "too_close_to_tell": 1}, "on_each_pair's_order": {"agree": 6, "disagree": 0}}, "PBE0-D3(BJ) against ωB97M-V": {"on_each_member's_sign": {"agree": 4, "disagree": 0}, "on_each_pair's_order": {"agree": 6, "disagree": 0}, "mean_difference": 5.37, "mean_absolute_difference_as_percent_of_the_mean_size": 11.8, "mean_absolute_difference_in_changes_between_members_as_percent_of_their_mean_size": 11.7}, "r²SCAN-D4 against ωB97M-V": {"on_each_member's_sign": {"agree": 4, "disagree": 0}, "on_each_pair's_order": {"agree": 6, "disagree": 0}, "mean_difference": 1.07, "mean_absolute_difference_as_percent_of_the_mean_size": 2.9, "mean_absolute_difference_in_changes_between_members_as_percent_of_their_mean_size": 6.2}, "LC-ωPBE-D3(BJ) against ωB97M-V": {"on_each_member's_sign": {"agree": 3, "disagree": 0, "too_close_to_tell": 1}, "on_each_pair's_order": {"agree": 6, "disagree": 0}, "mean_difference": 1.73, "mean_absolute_difference_as_percent_of_the_mean_size": 6.2, "mean_absolute_difference_in_changes_between_members_as_percent_of_their_mean_size": 15.3}, "CCSD(T) against ωB97M-V": {"on_each_member's_sign": {"agree": 4, "disagree": 0}, "on_each_pair's_order": {"agree": 6, "disagree": 0}, "mean_difference": 3.15, "mean_absolute_difference_as_percent_of_the_mean_size": 6.9, "mean_absolute_difference_in_changes_between_members_as_percent_of_their_mean_size": 1.0}, "ωB97M-V in C-PCM against ωB97M-V": {"on_each_member's_sign": {"agree": 3, "disagree": 0, "too_close_to_tell": 1}, "on_each_pair's_order": {"agree": 6, "disagree": 0}, "mean_difference": 3.82, "mean_absolute_difference_as_percent_of_the_mean_size": 8.4, "mean_absolute_difference_in_changes_between_members_as_percent_of_their_mean_size": 7.4}}}]}